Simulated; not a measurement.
{"formula": "Li3AuO2", "space_group": "P4_2/mnm", "property": "refractive index and optical absorption", "method": {"name": "r²SCAN by independent particles, moved to HSE06's gap, without excitons, local fields, phonons or spin–orbit coupling", "program": "dft", "known_error": "In our tests on 54 crystals with direct gaps over 1.2 eV, it missed the refractive index measured below the gap by 3% on average, while Abbe numbers were about a quarter too high, and absorption near the edge was often only half the measured."}, "notes": ["If p, d or f levels of Au form a band edge, spin–orbit coupling mixes them, which can brighten a weak or forbidden transition, though not one that parity forbids.", "The onsets share the error of HSE06's gap. In our tests on 150 semiconductors to which it gave 1 to 4 eV, HSE06 missed the measured gap by 0.3 eV on average, and was up to about 1 eV too narrow in ionic ones.", "The remaining notes are on the crystal's structure and ground state.", "In our tests on compounds of Rh, Ir, Pd, Pt or Au with oxygen or a halogen, the gap in r²SCAN was typically 30 to 50% narrower than HSE06's, which may itself be too wide.", "With spin–orbit coupling a gap in r²SCAN is usually too narrow, so it needn't be nearer the real one than the gap without."], "caution": "Some of these results are doubtful; see the notes after them.", "structure": {"cell": {"a": 8.7, "c": 3.782}, "sites": [["Li", "4f", 0.187, 0.187, 0], ["Li", "8i", 0.1401, 0.5115, 0], ["Au", "4g", 0.1447, 0.8553, 0], ["O", "8i", 0.0159, 0.3117, 0]], "relaxed_in": "r²SCAN", "starting_structure": "a guess, made by putting other elements into another crystal's structure, and relaxing or resizing it with learned potentials"}, "values": {"refractive_index_at_long_wavelengths": 2.04, "electronic_permittivity": 4.14, "refractive_index_at_589_nm": 2.11, "refractive_index_at_589_nm_by_polarisation": {"across c": 2.13, "along c": 2.08}, "birefringence_at_long_wavelengths": 0.056, "birefringence_at_589_nm": 0.054, "abbe_number": 18, "onset_of_direct_absorption_at_1_per_μm_eV": 3.92, "onset_above_band_gap_eV": 0.14, "onset_of_direct_absorption_at_10_per_μm_eV": 4.41, "direct_absorption_at_589_nm_per_μm": 0, "efficiency_of_an_ideal_solar_cell_0.5_μm_thick_by_direct_absorption_percent": 0.1}, "ground_state": {"method": "r²SCAN", "program": "dft", "energy_above_hull_meV_per_atom": 57, "magnetic_order": "none"}, "notes_on_the_results": {"notes": ["Every transition is moved up by 0.73 eV, which makes the least direct gap 3.78 eV, as in HSE06. That is also its band gap.", "The transition across r²SCAN's least direct gap, at Z, is forbidden or nearly so: its Kane energy 2|p|²/m is under 0.01 eV. The first transition at that point whose mean Kane energy is 1 eV or more lies 1.08 eV higher.", "The polarisations' onsets lie close together: their spread, from where one reaches 1 per μm to where all do, is 0.03 eV.", "Up to 11 eV, the mean ε₂, smoothed by 0.1 eV, has peaks of 8.0 at 6.0 eV, 4.2 at 7.4 eV, 4.0 at 8.0 eV and 2.0 at 10.4 eV.", "Spin–orbit coupling, which is left out, narrows the least direct gap by 0.21 eV, and may move the onsets by as much."]}, "run_times": {"this_property": ["HSE06 single point with band energies (24 atoms, 45 k-points, bands at 6 k-points): 17 s on 16 vCPUs (AMD EPYC).", "r²SCAN single point with independent-particle optics (24 atoms, 72 k-points, 36-point k-mesh for the optics, 145 bands, k·p interpolation between the k-points): 2.1 min on 4 vCPUs (Intel Xeon).", "r²SCAN single point with independent-particle optics (24 atoms, 72 k-points, 1 k-point for the optics, 36 empty bands): 30 s on 4 vCPUs (Intel Xeon).", "Together these used 15 vCPU-minutes."]}}